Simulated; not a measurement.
{"formula": "Sc6BiSb5", "space_group": "C2/m", "property": "band gap", "method": {"name": "HSE06, without phonons or spin–orbit coupling, but for the values that name the coupling", "program": "dft", "known_error": "In our tests HSE06 closed several narrow gaps, of up to 0.3 eV, and an optical one of 0.75 eV. A zero can also be false where the real crystal has a lower symmetry."}, "structure": {"cell": {"a": 7.201, "b": 12.466, "c": 7.205, "beta": 109.45}, "sites": [["Sc", "4i", 0.254, 0, 0.7489], ["Sc", "8j", 0.2469, 0.3312, 0.7472], ["Bi", "2a", 0, 0, 0], ["Sb", "2d", 0, 0.5, 0.5], ["Sb", "4g", 0, 0.333, 0], ["Sb", "4h", 0, 0.1651, 0.5]], "relaxed_in": "r²SCAN+rVV10", "starting_structure": "a calculated one from the Alexandria database"}, "values": {"band_gap_eV": 0.0, "band_gap_with_spin_orbit_eV": 0.0}, "ground_state": {"method": "r²SCAN+rVV10", "program": "dft", "energy_above_hull_meV_per_atom": 2, "band_gap_eV": 0.0, "band_gap_with_spin_orbit_eV": 0.0, "magnetic_order": "none"}, "notes_on_the_results": {"notes": ["When HSE06 is made self-consistent with spin–orbit coupling, there is still no gap."]}, "run_times": {"this_property": ["HSE06 single point with band energies (12 atoms, 63 k-points, bands at 5 k-points): 36 s on 16 vCPUs (AMD EPYC).", "r²SCAN+SOC single point with band energies (12 atoms, 96 k-points, with a search for the band edges over many further k-points): 31 s on 16 vCPUs (AMD EPYC).", "HSE06+SOC single point with band energies (12 atoms, 63 k-points, bands at 3 k-points): 3.9 min on 32 vCPUs (AMD EPYC).", "r²SCAN single point (12 atoms, 32 k-points): 11 s on 4 vCPUs (AMD EPYC).", "r²SCAN single point (12 atoms, 288 k-points): 16 s on 16 vCPUs (AMD EPYC).", "r²SCAN single point with band energies (12 atoms, 160 k-points, bands at 241 k-points): 31 s on 16 vCPUs (AMD EPYC).", "Together these used 2.6 vCPU-hours."]}}